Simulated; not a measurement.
{"formula": "Ti2Fe2RhIrAl2", "space_group": "P-4m2", "property": "relaxed structure and formation energy", "method": {"name": "r²SCAN", "program": "dft", "known_error": "On alloys and other crystals with few anions or none in our tests, it missed measured formation enthalpies by 0.05 eV per atom and volumes by 1.5% on average. Its competing phases and elements may have used one too. Put on one zero, their energies agreed within 0.13 meV per atom in nine of ten, but about one magnetic run in fifty ended in another state."}, "notes": ["A learned potential took the relaxation's first steps, and DFT finished it. No distortion of lower symmetry was looked for, except any that an order of spins or orbitals brings, so the crystal may be unstable against one.", "The values with spin–orbit coupling rest on a further run, with no atom moved. All the others leave it out.", "The hull is built from a list of measured and predicted phases of these elements, in the same method. Most of those were relaxed by a learned potential and then loosely by DFT, which in a few left the potential's cell as it was.", "In our tests the cohesive energies of 22 transition metals missed by 0.4 eV per atom on average, and a compound carries its elements' errors in proportion.", "A label such as Fe1 counts that element's sites, in the structure's order.", "Our list of phases has no other structure of this formula, so none was compared.", "r²SCAN puts the magnetic metals Cr, Fe and Co too low in energy beside many of their compounds, so one that has been made can seem unstable, most of all where that element is among its competing phases. In our tests, the formation energies of CoSb, Co₂P, Zr₂Co, HfCo₂, FeGe, FeSi and Cr₃Si lay about 0.1 to 0.2 eV per atom above measured ones, but those of Pt's alloys with Cr or Fe (CrPt₃, FePt, FePt₃ and Fe₃Pt) lay about as far below.", "In an intermetallic compound, boride, carbide or silicide of a transition metal, the gap in r²SCAN can be too wide as well as too narrow."], "caution": "Some of these results are doubtful; see the notes after them.", "values": {"formation_energy_eV_per_atom": -0.758, "energy_above_hull_meV_per_atom": 0, "cohesive_energy_eV_per_atom": 5.56, "band_gap_eV": 0.37, "gap_is_direct": false, "least_direct_gap_eV": 0.39, "density_g_per_cm3": 8.84, "volume_Å3_per_atom": 13.07, "magnetic_order": "none", "formation_energy_with_spin_orbit_eV_per_atom": -0.755, "band_gap_with_spin_orbit_eV": 0.36, "least_direct_gap_with_spin_orbit_eV": 0.38, "dimensions_of_bonding": 3, "is_polar": false, "nearest_neighbours_Å": {"Fe–Al": 2.57, "Ir–Al": 2.57, "Ti–Fe": 2.57, "Ti–Rh": 2.57}, "neighbours": {"Ti": "4 Fe at 2.57 Å, 2 Rh at 2.57 Å, 2 Ir at 2.57 Å and 6 Al (1 at 2.96, 4 at 2.97 and 1 at 2.98 Å)", "Fe1": "4 Ti at 2.57 Å, 4 Al at 2.57 Å, 2 Ir at 2.97 Å and 4 Rh at 2.97 Å", "Fe2": "4 Al at 2.57 Å, 4 Ti at 2.57 Å, 2 Rh at 2.97 Å and 4 Ir at 2.97 Å", "Rh": "4 Ti at 2.57 Å, 4 Al at 2.57 Å and 6 Fe at 2.97 Å", "Ir": "4 Al at 2.57 Å, 4 Ti at 2.57 Å and 6 Fe at 2.97 Å", "Al": "4 Fe at 2.57 Å, 2 Rh at 2.57 Å, 2 Ir at 2.57 Å and 6 Ti (1 at 2.96, 4 at 2.97 and 1 at 2.98 Å)"}, "lowest_mixture_of_other_formulas": [{"formula": "TiFeIrAl", "space_group": "F-43m", "share_of_atoms": 0.5, "formation_energy_eV_per_atom": -0.789, "structure_is_from": "Alexandria"}, {"formula": "TiFeRhAl", "space_group": "F-43m", "share_of_atoms": 0.5, "formation_energy_eV_per_atom": -0.727, "structure_is_from": "Alexandria"}], "energy_above_that_mixture_meV_per_atom": 0}, "structure": {"cell": {"a": 4.197, "c": 5.935}, "sites": [["Ti", "2g", 0, 0.5, 0.249], ["Fe", "1a", 0, 0, 0], ["Fe", "1c", 0.5, 0.5, 0.5], ["Rh", "1b", 0.5, 0.5, 0], ["Ir", "1d", 0, 0, 0.5], ["Al", "2g", 0, 0.5, 0.7508]], "relaxed_in": "r²SCAN", "before_relaxation": {"source": "a calculated one from the Open Quantum Materials Database", "space_group": "P-4m2", "cell": {"a": 4.22, "c": 5.969}, "sites": [["Ti", "2g", 0, 0.5, 0.2489], ["Fe", "1a", 0, 0, 0], ["Fe", "1c", 0.5, 0.5, 0.5], ["Rh", "1b", 0.5, 0.5, 0], ["Ir", "1d", 0, 0, 0.5], ["Al", "2g", 0, 0.5, 0.7508]]}}, "notes_on_the_results": {"notes": ["With a gap as narrow as this crystal's, r²SCAN can put the wrong valley lowest, as it does in Ge.", "The formation energy is relative to ω-Ti (lower in r²SCAN than its usual form), ferromagnetic bcc Fe, fcc Rh, fcc Ir and fcc Al.", "No lower state came from starting with parallel or opposed spins.", "The band gap is indirect, from Γ to Z. The least direct gap lies at Γ.", "Spin–orbit coupling changes the gap by at most a third, and on average narrows the direct gaps by under a third of the least one, so the bands are taken not to be inverted by it."]}, "run_times": {"relaxation_and_ground_state": ["The learned potential PET-OMat, first guess at the structure, which DFT may not use (8 atoms): 11 s on 4 vCPUs (Intel Xeon).", "r²SCAN single point, 5 runs (8 atoms): from 9 s (245 k-points, light settings) to 19 s (96 k-points, spin-polarised) on 4 vCPUs (AMD EPYC), summing to 72 s.", "r²SCAN single point, 3 runs (16 atoms, spin-polarised, light settings): from 16 s (200 k-points) to 39 s (256 k-points) on 16 vCPUs (AMD EPYC), summing to 91 s.", "r²SCAN relaxation (8 atoms, 245 k-points, 5 steps): 19 s on 4 vCPUs (AMD EPYC).", "r²SCAN relaxation, 4 runs (spin-polarised): from 20 s (8 atoms, 288 k-points, 8 steps) to 96 s (16 atoms, 144 k-points, 9 steps) on 16 vCPUs (AMD EPYC), summing to 3.4 min.", "r²SCAN single point, 5 runs (8 atoms, spin-polarised, light settings): from 35 s (392 k-points) to 1.9 min (512 k-points) on 4 vCPUs (AMD EPYC), summing to 5.5 min.", "r²SCAN single point with band energies, 2 runs (8 atoms, 216 k-points): 12 s (bands at 22 k-points) and 24 s (bands at 138 k-points) on 4 vCPUs (AMD EPYC).", "r²SCAN+SOC single point with band energies (8 atoms, 108 k-points, bands at 11 k-points): 25 s on 4 vCPUs (AMD EPYC).", "r²SCAN+SOC single point with band energies (8 atoms, 108 k-points, with a search for the band edges over many further k-points): 19 s on 16 vCPUs (AMD EPYC).", "Together these used 1.9 vCPU-hours."]}}